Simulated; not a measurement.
{"formula": "GdO(NO3)", "space_group": "Aem2", "property": "band gap", "method": {"name": "HSE06, without phonons or spin–orbit coupling", "program": "dft", "known_error": "In our tests on crystals other than halides to which it gave 4 to 6 eV, HSE06 missed 14 measured band gaps by 0.4 eV on average, nearly always too narrow, and 28 edges of absorption by as much, either way."}, "notes": ["The nitrate ion also absorbs light near 4.1 eV, by an excitation within the ion, which a band gap leaves out (in water at 303 nm: Holliman et al., 2017, Sci. Rep. 7, 11105).", "HSE06's band edges were sought on its k-mesh, at points where the ground state's bands lie at or near their edges, and where its own levels pointed to a narrower gap. So a place that symmetry doesn't fix is usually taken from those bands, and is only rough.", "HSE06 with spin–orbit coupling isn't set up here for magnets.", "Coordinates of k are in the reciprocal axes of the conventional cell.", "The remaining notes are on the crystal's structure and ground state.", "r²SCAN+rVV10 can choose the wrong magnetic order, or give one to a crystal that really has none."], "caution": "The crystal's structure or ground state is in some doubt; see the notes after the results.", "values": {"band_gap_eV": 4.71, "gap_type": "indirect", "valence_top_at": "near k = (0, 0, 0.6)", "conduction_bottom_at": "zone-boundary point k = (0.5, 0, 1)", "least_direct_gap_eV": 4.82, "least_direct_gap_at": "zone-boundary point k = (0.5, 0, 1)", "band_gap_with_spin_orbit_eV": null}, "structure": {"cell": {"a": 9.474, "b": 5.526, "c": 5.626}, "sites": [["Gd", "4c", 0.1225, 0.25, 0], ["N", "4c", 0.3508, 0.25, 0.3798], ["O", "4a", 0, 0, 0.2404], ["O", "4c", 0.4552, 0.25, 0.4978], ["O", "8d", 0.2895, 0.0548, 0.309]], "relaxed_in": "r²SCAN+rVV10", "starting_structure": "a calculated one, made by putting other elements into a structure from the Materials Project or the Crystallography Open Database and relaxing it with the learned potential PET-OMat"}, "ground_state": {"method": "r²SCAN+rVV10", "program": "dft", "energy_above_hull_meV_per_atom": 0, "band_gap_eV": 3.36, "magnetic_order": "antiferromagnetic"}, "notes_on_the_results": {"notes": ["The remaining notes are on the crystal's structure and ground state.", "The crystal's relaxation moved far from the starting structure."]}, "run_times": {"this_property": ["HSE06 single point with band energies (12 atoms, 36 k-points, bands at 5 k-points, spin-polarised): 21 s on 16 vCPUs (Intel Xeon 6975P-C)."]}}